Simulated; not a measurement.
{"material": "P6₄22 TaSi₂(10-11) on Cmcm TiSi₂(021)", "family": "joints between two conductors", "design": {"substrate": "TiSi2 Cmcm", "film": "TaSi2", "fit": 1}, "method": "One abrupt interface between two stoichiometric slabs in vacuum, at 0 K, with the film strained to the substrate. Indices are on the axes of each space group's standard setting. Each crystal was relaxed beforehand in r²SCAN+rVV10 in VASP. The learned potential PET-MAD ranked its faces and endings, and with D3 chose the arrangement, and but for magnetic metals and some other magnets set the film's thinning and inner displacements and each slab's far face, which DFT holds as they are. r²SCAN+rVV10 in our DFT code (PAW, 480 eV, dipole correction) relaxed up to 6 Å on each side of the interface, and the same atoms of each slab alone, for up to three pairs of endings. The values are those of the pair with the highest work of separation less the cost of its two cuts, which is the potential's less what the bare slabs gain in DFT.", "check_against_measurements": {"summary": "The works were compared with published values for 30 pairs. The 6 pairs of solid elements, whose values rest on estimated surface energies, were 0.27 J/m² off (root mean square), but the 24 of a metal on a carbide, nitride or boride, mostly measured as liquid drops and then raised by 28% (the median by which the solid metals' calculated surface energies exceed their liquids' measured surface tensions), were 1.3 J/m² too high on average, and their differences hardly beat predicting none (1.15 against 1.26 J/m²). The work functions of 41 faces, nearly all of elements, were 0.31 eV off, and 0.11 eV too low on average. Works between other compounds, and the distance, are unchecked. About a fifth of the library was added after this comparison: most of its magnets, ordered alloys and semimetals, every crystal of over 24 atoms, and those with Pr, Nd or a noble gas.", "properties": {"work of separation": {"bar": "missed, with an error in a change of 1.18 J/m², against a bar of 0.45 and 1.44 for predicting no change", "least_change_taken_as_resolved": "1.45 J/m²"}, "contact potential": {"bar": "missed, with an error in a change of 0.41 eV, against a bar of 0.30 and 0.82 for predicting no change", "least_change_taken_as_resolved": "0.45 eV"}}}, "warnings": ["Nothing tests how far the two crystals would react in time, or whether this interface could be grown. Other faces, endings or oxygen contents can give very different values."], "substrate": {"formula": "TiSi2", "space_group": "Cmcm", "lattice_lengths_A": [3.522, 13.501, 3.563], "face": "(021)", "cells_in_the_ending": 1, "outer_planes_before_relaxing": "Si, Si at 0.4 Å, Ti₂ at 1.2 Å, Si at 1.9 Å", "on_the_relaxed_bare_face": "each element's outermost atom lies at a depth of 0.0 Å for Si and 1.0 Å for Ti", "bare_work_function_eV": 4.91}, "film": {"formula": "TaSi2", "space_group": "P6_422", "lattice_lengths_A": [4.767, 4.767, 6.553], "face": "(10-11)", "cells_in_the_ending": 1, "outer_planes_before_relaxing": "Si, TaSi at 0.5 Å, Ta at 1.1 Å, TaSi at 1.7 Å", "on_the_relaxed_bare_face": "each element's outermost atom lies at a depth of 0.0 Å for Si and 0.6 Å for Ta", "note": "The lattice lengths are the unstrained crystal's, and the bare levels the strained film's.", "bare_work_function_eV": 4.58}, "fit": "3 cells of TaSi₂(10-11) on 4 of TiSi₂(021), with [11-2-3] along [1-12], in 107.6 Å² and 204 atoms; the film is strained by +1.5% and −4.3% in the plane and +1.1% along its normal", "values": {"work_of_separation_J_per_m2": 2.76, "shortest_distance_across_A": 2.21, "contact_potential_eV": -0.33}, "standard_errors": {}, "definitions": {"work_of_separation_J_per_m2": "The energy to part the interface into two relaxed slabs, with the film still strained.", "shortest_distance_across_A": "The shortest distance between an atom of the substrate and one of the film.", "contact_potential_eV": "The film's work function less the substrate's, on the bare faces that join."}, "search": ["the learned potential PET-MAD, with D3's dispersion, relaxed 48 placings of 3 pairs of endings, and has a work of separation of 3.35 J/m² for this one", "TiSi₂ ends, before relaxing and in one cell of its face, in Si, Si at 0.4 Å, Ti₂ at 1.2 Å, Si at 1.9 Å", "TaSi₂ ends, before relaxing and in one cell of its face, in Si, TaSi at 0.5 Å, Ta at 1.1 Å, TaSi at 1.7 Å", "TaSi₂ is chiral, and the search may have laid it in either hand"], "other_endings": ["in the same DFT with TaSi₂ ending in Si, Si at 0.7 Å, TaSi at 1.2 Å, Ta at 1.8 Å (the cut goes through a plane of Si₂, and leaves it partly filled, with Si), which ranks 0.23 J/m² behind: contact potential −0.32 eV and work of separation 2.37 J/m², with a bare work function of 4.59 eV for TaSi₂ and Si–Si nearest across (its joined cell's furthest atom, of Si, moved 1.30 Å; less sure, for a rearranged joined cell)", "in the same DFT with TaSi₂ ending in Si₂, Si at 0.7 Å, TaSi at 1.2 Å, Ta at 1.8 Å, which ranks 0.49 J/m² behind: contact potential +0.11 eV and work of separation 2.25 J/m², with a bare work function of 5.02 eV for TaSi₂ and Si–Si nearest across (its joined cell's furthest atom, of Si, moved 1.12 Å; less sure, for a rearranged bare slab)"], "bonding": "shortest distance across 2.21 Å (Si–Si, the film's atom first); contacts within 1.17 times their covalent radii and 0.7 Å of both atoms' shortest: Si–Si 7.4 per nm² at 2.21–2.56 Å, Ta–Si 12.1 per nm² at 2.42–3.00 Å, Si–Ti 7.4 per nm² at 2.52–2.97 Å, Ta–Ti 0.9 per nm² at 3.17 Å", "structure": {"cell_A": [[-1.761, 7.633, 0.0], [-14.09, 0.0, 0.0], [0.0, 0.0, 40.32]], "symbols": "Si Si Ti Ti Si Si Si Si Ti Ti Si Si Si Si Ti Ti Si Si Si Si Ti Ti Si Si Si Si Ti Ti Si Si Si Si Ti Ti Si Si Si Si Ti Ti Si Si Si Si Ti Ti Si Si Si Si Ti Ti Si Si Si Si Ti Ti Si Si Si Si Ti Ti Si Si Si Si Ti Ti Si Si Si Si Ti Ti Si Si Si Si Ti Ti Si Si Si Si Ti Ti Si Si Si Si Ti Ti Si Si Si Si Si Si Ta Ta Ta Si Si Si Si Si Si Ta Ta Ta Si Si Si Si Si Si Ta Ta Ta Si Si Si Si Si Si Ta Ta Ta Si Si Si Si Si Si Ta Ta Ta Si Si Si Si Si Si Ta Ta Ta Si Si Si Si Si Si Ta Ta Ta Si Si Si Si Si Si Ta Ta Ta Si Si Si Si Si Si Ta Ta Ta Si Si Si Si Si Si Ta Ta Ta Si Si Si Si Si Si Ta Ta Ta Si Si Si Si Si Si Ta Ta Ta Si Si", "substrate_atoms": 96, "positions_from_the_learned_potential_A": [[-7.05, 2.65, 7.17], [-7.04, 6.15, 7.52], [-8.81, 1.04, 8.22], [-8.81, 4.28, 8.44], [-8.81, 6.87, 9.04], [-7.05, 2.44, 9.47], [-7.05, 4.68, 10.27], [-8.8, 0.11, 10.67], [-8.81, 2.67, 11.34], [-8.81, 5.97, 11.61], [-7.04, 0.9, 12.23], [-7.04, 4.03, 12.59], [-7.04, 6.25, 13.43], [-8.81, 1.74, 13.81], [-8.8, 4.29, 14.46], [-8.81, 7.58, 14.69], [-7.04, 2.51, 15.38], [-7.02, 5.61, 15.72], [-8.81, 0.27, 16.51], [-8.72, 3.35, 17.0], [-8.72, 5.92, 17.55], [-7.01, 1.49, 17.82], [-7.05, 4.05, 18.72], [-6.66, 7.35, 18.67], [-3.52, 2.65, 7.17], [-3.52, 6.15, 7.52], [-5.28, 1.04, 8.22], [-5.28, 4.28, 8.44], [-5.28, 6.87, 9.04], [-3.52, 2.44, 9.47], [-3.52, 4.68, 10.27], [-5.28, 0.11, 10.67], [-5.28, 2.67, 11.34], [-5.28, 5.97, 11.61], [-3.52, 0.9, 12.23], [-3.52, 4.03, 12.59], [-3.52, 6.25, 13.43], [-5.29, 1.73, 13.79], [-5.28, 4.28, 14.44], [-5.27, 7.6, 14.69], [-3.54, 2.54, 15.32], [-3.47, 5.63, 15.71], [-5.26, 0.27, 16.45], [-5.3, 3.3, 17.02], [-5.23, 5.81, 17.47], [-3.51, 1.57, 17.74], [-3.39, 4.23, 18.31], [-3.76, 7.44, 18.99], [-14.09, 2.65, 7.17], [-14.09, 6.15, 7.52], [-1.76, 1.04, 8.22], [-1.76, 4.28, 8.44], [-1.76, 6.87, 9.04], [-14.09, 2.44, 9.47], [-14.09, 4.68, 10.27], [-1.76, 0.11, 10.67], [-1.76, 2.67, 11.34], [-1.76, 5.97, 11.61], [-14.09, 0.9, 12.23], [-14.09, 4.03, 12.59], [-14.09, 6.25, 13.43], [-1.76, 1.73, 13.8], [-1.76, 4.3, 14.4], [-1.76, 7.61, 14.71], [-14.08, 2.53, 15.35], [-14.15, 5.69, 15.72], [-1.77, 0.19, 16.59], [-1.77, 3.38, 16.84], [-1.76, 6.03, 17.58], [-14.25, 1.65, 17.86], [-14.23, 4.15, 18.49], [-12.15, 0.16, 18.91], [-10.57, 2.65, 7.17], [-10.57, 6.15, 7.52], [-12.33, 1.04, 8.22], [-12.33, 4.28, 8.44], [-12.33, 6.87, 9.04], [-10.57, 2.44, 9.47], [-10.57, 4.68, 10.27], [-12.33, 0.11, 10.67], [-12.33, 2.67, 11.34], [-12.33, 5.97, 11.61], [-10.57, 0.9, 12.23], [-10.57, 4.03, 12.59], [-10.57, 6.25, 13.43], [-12.31, 1.75, 13.81], [-12.33, 4.3, 14.47], [-12.34, 7.61, 14.72], [-10.55, 2.55, 15.43], [-10.55, 5.66, 15.73], [-12.35, 0.31, 16.59], [-12.37, 3.34, 16.98], [-12.47, 5.94, 17.46], [-10.45, 1.63, 17.94], [-10.55, 4.33, 18.37], [-10.69, 7.17, 18.74], [-5.82, 5.69, 33.09], [-4.62, 3.54, 33.15], [-8.15, 7.41, 32.57], [-6.9, 2.64, 32.09], [-4.04, 7.4, 31.97], [-4.68, 1.57, 31.39], [-5.14, 4.58, 30.75], [-6.48, 6.71, 30.79], [-7.06, 0.85, 30.32], [-2.89, 0.97, 29.65], [-7.52, 3.92, 29.66], [-5.41, 2.75, 29.03], [-5.92, 5.71, 28.52], [-5.38, 0.28, 28.46], [-3.72, 4.59, 27.9], [-4.17, 7.63, 27.32], [-3.74, 2.12, 27.27], [-6.11, 3.89, 26.78], [-6.04, 1.49, 26.14], [-6.55, 7.0, 26.13], [-4.45, 5.83, 25.5], [-3.16, 1.13, 25.01], [-4.4, 3.33, 24.97], [-6.84, 5.11, 24.39], [-5.51, 0.49, 23.8], [-6.84, 2.64, 23.77], [-5.1, 6.95, 23.27], [-5.05, 4.52, 22.62], [-3.77, 2.42, 22.65], [-7.53, 6.3, 21.96], [-6.29, 1.64, 21.51], [-7.55, 3.8, 21.43], [-4.04, 0.58, 20.92], [-4.64, 3.44, 20.32], [-5.71, 5.71, 20.29], [-8.49, 7.44, 19.9], [-9.93, 3.15, 33.09], [-8.73, 0.99, 33.15], [-12.26, 4.87, 32.57], [-11.01, 0.1, 32.09], [-8.15, 4.86, 31.97], [-10.55, 6.66, 31.39], [-9.25, 2.04, 30.75], [-10.59, 4.16, 30.79], [-12.93, 5.94, 30.32], [-8.76, 6.06, 29.65], [-11.63, 1.38, 29.66], [-9.52, 0.2, 29.03], [-10.03, 3.17, 28.52], [-11.25, 5.37, 28.46], [-7.83, 2.04, 27.9], [-8.27, 5.08, 27.32], [-9.61, 7.21, 27.27], [-10.22, 1.35, 26.78], [-11.91, 6.57, 26.14], [-10.66, 4.45, 26.13], [-8.56, 3.29, 25.5], [-9.04, 6.22, 25.02], [-8.5, 0.79, 25.0], [-10.97, 2.56, 24.42], [-11.4, 5.58, 23.81], [-10.99, 0.09, 23.76], [-9.22, 4.43, 23.27], [-9.17, 2.02, 22.77], [-9.64, 7.5, 22.68], [-11.67, 3.74, 22.02], [-12.14, 6.75, 21.5], [-11.62, 1.26, 21.43], [-9.94, 5.62, 20.91], [-8.68, 1.12, 20.55], [-9.98, 3.13, 20.31], [-12.31, 4.95, 19.9], [-14.04, 0.6, 33.09], [-14.6, 6.08, 33.15], [-2.28, 2.32, 32.57], [-2.79, 5.19, 32.09], [-12.26, 2.31, 31.97], [-14.66, 4.12, 31.39], [-15.12, 7.12, 30.75], [-0.61, 1.62, 30.79], [-2.95, 3.4, 30.32], [-12.87, 3.51, 29.65], [-3.41, 6.47, 29.66], [-1.3, 5.29, 29.03], [-14.14, 0.62, 28.52], [-1.27, 2.83, 28.46], [-13.7, 7.13, 27.9], [-12.38, 2.54, 27.32], [-13.72, 4.67, 27.27], [-2.0, 6.44, 26.78], [-1.93, 4.03, 26.14], [-0.68, 1.91, 26.13], [-12.67, 0.74, 25.5], [-13.16, 3.68, 25.02], [-14.38, 5.88, 24.98], [-0.97, 0.01, 24.39], [-1.41, 3.04, 23.79], [-2.76, 5.16, 23.76], [-13.32, 1.85, 23.27], [-15.02, 7.06, 22.65], [-13.76, 4.92, 22.68], [-1.67, 1.24, 22.01], [-2.23, 4.16, 21.43], [-3.37, 6.39, 21.46], [-14.06, 3.07, 20.91], [-14.56, 5.94, 20.4], [-14.1, 0.56, 20.26], [-2.26, 2.31, 19.82]], "relaxed_positions_A": [[-7.05, 2.65, 7.17], [-7.04, 6.15, 7.52], [-8.81, 1.04, 8.22], [-8.81, 4.28, 8.44], [-8.81, 6.87, 9.04], [-7.05, 2.44, 9.47], [-7.05, 4.68, 10.27], [-8.8, 0.11, 10.67], [-8.81, 2.67, 11.34], [-8.81, 5.97, 11.61], [-7.04, 0.9, 12.23], [-7.04, 4.03, 12.59], [-7.04, 6.25, 13.43], [-8.81, 1.75, 13.84], [-8.8, 4.32, 14.49], [-8.81, 7.6, 14.73], [-7.03, 2.53, 15.42], [-7.02, 5.68, 15.73], [-8.79, 0.29, 16.59], [-8.73, 3.38, 17.06], [-8.72, 5.98, 17.58], [-7.02, 1.56, 17.91], [-7.01, 4.15, 18.69], [-6.7, 7.4, 18.73], [-3.52, 2.65, 7.17], [-3.52, 6.15, 7.52], [-5.28, 1.04, 8.22], [-5.28, 4.28, 8.44], [-5.28, 6.87, 9.04], [-3.52, 2.44, 9.47], [-3.52, 4.68, 10.27], [-5.28, 0.11, 10.67], [-5.28, 2.67, 11.34], [-5.28, 5.97, 11.61], [-3.52, 0.9, 12.23], [-3.52, 4.03, 12.59], [-3.52, 6.25, 13.43], [-5.29, 1.74, 13.81], [-5.28, 4.31, 14.46], [-5.27, 7.61, 14.71], [-3.53, 2.56, 15.35], [-3.49, 5.68, 15.72], [-5.28, 0.32, 16.49], [-5.28, 3.37, 17.09], [-5.24, 5.88, 17.52], [-3.5, 1.61, 17.8], [-3.38, 4.3, 18.44], [-3.68, 7.46, 19.03], [-14.09, 2.65, 7.17], [-14.09, 6.15, 7.52], [-1.76, 1.04, 8.22], [-1.76, 4.28, 8.44], [-1.76, 6.87, 9.04], [-14.09, 2.44, 9.47], [-14.09, 4.68, 10.27], [-1.76, 0.11, 10.67], [-1.76, 2.67, 11.34], [-1.76, 5.97, 11.61], [-14.09, 0.9, 12.23], [-14.09, 4.03, 12.59], [-14.09, 6.25, 13.43], [-1.77, 1.74, 13.82], [-1.77, 4.33, 14.43], [-1.77, 7.63, 14.74], [-14.08, 2.55, 15.39], [-14.15, 5.72, 15.72], [-1.77, 0.23, 16.62], [-1.78, 3.42, 16.91], [-1.76, 6.06, 17.59], [-14.23, 1.66, 17.92], [-14.22, 4.18, 18.55], [-12.18, 0.15, 18.94], [-10.57, 2.65, 7.17], [-10.57, 6.15, 7.52], [-12.33, 1.04, 8.22], [-12.33, 4.28, 8.44], [-12.33, 6.87, 9.04], [-10.57, 2.44, 9.47], [-10.57, 4.68, 10.27], [-12.33, 0.11, 10.67], [-12.33, 2.67, 11.34], [-12.33, 5.97, 11.61], [-10.57, 0.9, 12.23], [-10.57, 4.03, 12.59], [-10.57, 6.25, 13.43], [-12.32, 1.74, 13.83], [-12.34, 4.32, 14.49], [-12.32, 7.61, 14.75], [-10.55, 2.57, 15.44], [-10.56, 5.7, 15.74], [-12.35, 0.33, 16.61], [-12.37, 3.38, 17.05], [-12.49, 5.96, 17.5], [-10.46, 1.66, 17.98], [-10.54, 4.38, 18.44], [-10.73, 7.14, 18.8], [-5.8, 5.69, 33.23], [-4.61, 3.54, 33.29], [-8.13, 7.41, 32.71], [-6.89, 2.64, 32.23], [-4.03, 7.4, 32.11], [-4.66, 1.57, 31.53], [-5.13, 4.58, 30.89], [-6.47, 6.71, 30.93], [-7.04, 0.85, 30.46], [-2.88, 0.97, 29.79], [-7.5, 3.92, 29.8], [-5.4, 2.75, 29.16], [-5.91, 5.71, 28.65], [-5.37, 0.28, 28.6], [-3.7, 4.59, 28.04], [-4.15, 7.63, 27.46], [-3.73, 2.12, 27.41], [-6.1, 3.89, 26.92], [-6.03, 1.48, 26.27], [-6.53, 7.0, 26.27], [-4.43, 5.83, 25.64], [-3.17, 1.12, 25.14], [-4.39, 3.34, 25.07], [-6.83, 5.12, 24.51], [-5.52, 0.49, 23.92], [-6.86, 2.64, 23.85], [-5.09, 6.94, 23.39], [-5.04, 4.54, 22.73], [-3.8, 2.42, 22.74], [-7.55, 6.31, 22.07], [-6.34, 1.61, 21.58], [-7.53, 3.82, 21.48], [-4.05, 0.58, 21.0], [-4.66, 3.45, 20.42], [-5.7, 5.72, 20.38], [-8.51, 7.42, 19.99], [-9.91, 3.15, 33.23], [-8.71, 0.99, 33.29], [-12.24, 4.87, 32.71], [-11.0, 0.1, 32.23], [-8.13, 4.86, 32.11], [-10.53, 6.66, 31.53], [-9.24, 2.03, 30.89], [-10.58, 4.16, 30.93], [-12.91, 5.94, 30.46], [-8.75, 6.06, 29.79], [-11.61, 1.38, 29.8], [-9.51, 0.2, 29.16], [-10.02, 3.17, 28.65], [-11.24, 5.37, 28.6], [-7.81, 2.04, 28.04], [-8.26, 5.08, 27.46], [-9.6, 7.21, 27.41], [-10.21, 1.35, 26.92], [-11.9, 6.57, 26.27], [-10.64, 4.45, 26.27], [-8.54, 3.29, 25.64], [-9.04, 6.21, 25.15], [-8.49, 0.79, 25.11], [-10.95, 2.58, 24.53], [-11.41, 5.57, 23.92], [-10.99, 0.09, 23.87], [-9.21, 4.42, 23.39], [-9.16, 2.02, 22.86], [-9.67, 7.49, 22.79], [-11.67, 3.75, 22.06], [-12.19, 6.72, 21.6], [-11.62, 1.28, 21.53], [-9.95, 5.62, 21.03], [-8.75, 1.05, 20.64], [-9.94, 3.15, 20.37], [-12.34, 4.95, 19.97], [-14.02, 0.6, 33.23], [-14.59, 6.08, 33.29], [-2.26, 2.32, 32.71], [-2.78, 5.19, 32.23], [-12.24, 2.31, 32.11], [-14.64, 4.12, 31.53], [-15.11, 7.12, 30.89], [-0.6, 1.62, 30.93], [-2.93, 3.4, 30.46], [-12.86, 3.51, 29.79], [-3.39, 6.46, 29.8], [-1.29, 5.29, 29.16], [-14.12, 0.62, 28.65], [-1.26, 2.83, 28.6], [-13.68, 7.13, 28.04], [-12.37, 2.54, 27.46], [-13.71, 4.67, 27.41], [-1.99, 6.44, 26.92], [-1.92, 4.03, 26.27], [-0.66, 1.91, 26.27], [-12.65, 0.74, 25.64], [-13.16, 3.66, 25.14], [-14.37, 5.88, 25.09], [-0.96, 0.02, 24.51], [-1.42, 3.04, 23.92], [-2.77, 5.17, 23.86], [-13.32, 1.86, 23.38], [-15.0, 7.08, 22.78], [-13.78, 4.92, 22.77], [-1.69, 1.25, 22.11], [-2.26, 4.17, 21.53], [-3.38, 6.42, 21.54], [-14.08, 3.09, 20.99], [-14.6, 5.98, 20.5], [-14.08, 0.6, 20.36], [-2.28, 2.34, 19.88]], "largest_force_eV_per_A": 0.043}, "run_times": ["structure search with the learned potential PET-MAD and D3 (204 atoms): 537 s on 16 vCPUs (AMD EPYC).", "r²SCAN+rVV10 relaxation of a slab in our DFT code, 7 runs (96 to 204 atoms): 131 to 1,336 s each on 16 vCPUs (Intel Xeon).", "r²SCAN+rVV10 single point of a slab in our DFT code, 7 runs (96 to 204 atoms): 70 to 385 s each on 16 vCPUs (Intel Xeon)."]}